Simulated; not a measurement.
{"formula": "Cs2KLaF6", "space_group": "P2_1/c", "property": "relaxed structure and formation energy", "method": {"name": "r²SCAN", "program": "dft", "known_error": "On oxides and halides in our tests, it missed measured formation enthalpies by 0.07 eV per atom and volumes by 1% on average. Its competing phases and elements may have used any of our builds. Put on one zero, their energies agreed within 0.13 meV per atom in nine of ten, but about one magnetic run in fifty ended in another state."}, "notes": ["A learned potential took the relaxation's first steps, and DFT finished it. No distortion of lower symmetry was looked for, except any that an order of spins or orbitals brings, so the crystal may be unstable against one.", "The hull is built from a list of measured and predicted phases of these elements, in the same method. Most of those were relaxed by a learned potential and then loosely by DFT, which in a few left the potential's cell as it was.", "A label such as F1 counts that element's sites, in the structure's order.", "The formation energy is relative to bcc Cs, bcc K, double hcp La and F₂ molecules.", "The gap of a halide in r²SCAN is typically 25 to 35% too narrow, by our tests."], "structure": {"cell": {"a": 6.844, "b": 6.866, "c": 11.821, "beta": 125.24}, "sites": [["Cs", "4e", 0.2415, 0.0298, 0.7491], ["K", "2a", 0, 0, 0], ["La", "2d", 0.5, 0, 0.5], ["F", "4e", 0.1971, 0.2031, 0.4642], ["F", "4e", 0.2575, 0.733, 0.4589], ["F", "4e", 0.3369, 0.0223, 0.265]], "relaxed_in": "r²SCAN", "before_relaxation": {"source": "a calculated one from the Alexandria database", "space_group": "P2_1/c", "cell": {"a": 6.921, "b": 6.953, "c": 11.97, "beta": 125.24}, "sites": [["Cs", "4e", 0.2426, 0.0288, 0.7491], ["K", "2a", 0, 0, 0], ["La", "2d", 0.5, 0, 0.5], ["F", "4e", 0.1986, 0.1994, 0.4644], ["F", "4e", 0.2614, 0.7344, 0.4587], ["F", "4e", 0.3402, 0.0241, 0.2677]]}}, "values": {"formation_energy_eV_per_atom": -3.537, "energy_above_hull_meV_per_atom": 20, "cohesive_energy_eV_per_atom": 4.68, "band_gap_eV": 7.15, "gap_is_direct": true, "least_direct_gap_eV": 7.15, "density_g_per_cm3": 4.08, "volume_Å3_per_atom": 22.68, "magnetic_order": "none", "dimensions_of_bonding": 3, "is_polar": false, "nearest_neighbours_Å": {"La–F": 2.33, "K–F": 2.61, "Cs–F": 3.01}, "neighbours": {"Cs": "10 F at 3.01 to 3.88 Å [2 more F at 4.03 to 4.05 Å]", "K": "6 F (4 at 2.61 and 2 at 2.62 Å) [KF₆ octahedron]", "La": "6 F at 2.33 Å [LaF₆ octahedron]", "F1": "1 La at 2.33 Å, 1 K at 2.61 Å and 3 Cs (1 at 3.03, 1 at 3.29 and 1 at 3.42 Å)", "F2": "1 La at 2.33 Å, 1 K at 2.62 Å and 3 Cs (1 at 3.02, 1 at 3.27 and 1 at 3.46 Å)", "F3": "1 La at 2.33 Å, 1 K at 2.61 Å and 4 Cs (2 at 3.01 to 3.13 and 2 at 3.83 to 3.88 Å)"}, "lowest_mixture_of_other_formulas": [{"formula": "KLaF4", "space_group": "Pnma", "share_of_atoms": 0.6, "formation_energy_eV_per_atom": -4.025, "structure_is_from": "the Materials Project"}, {"formula": "CsF", "space_group": "Fm-3m", "share_of_atoms": 0.4, "formation_energy_eV_per_atom": -2.856, "structure_is_from": "the Materials Project"}], "energy_above_that_mixture_meV_per_atom": 20}, "notes_on_the_results": {"notes": ["Another structure of this formula, one from the Materials Project in space group Fm-3m, lies 13 meV per atom above the crystal.", "No moments survive from a start with parallel spins.", "The band gap is direct, at Γ."]}, "run_times": {"relaxation_and_ground_state": ["The learned potential PET-MAD, first guess at the structure, which DFT may not use (20 atoms): 11 s on 4 vCPUs (Intel Xeon).", "r²SCAN single point (20 atoms, 24 k-points, spin-polarised): 25 s on 4 vCPUs (Intel Xeon).", "r²SCAN single point (20 atoms, 96 k-points): 13 s on 16 vCPUs (Intel Xeon).", "r²SCAN relaxation (20 atoms, 24 k-points, 4 steps): 9 s on 16 vCPUs (AMD EPYC).", "r²SCAN single point with band energies (20 atoms, 24 k-points, bands at 64 k-points): 9 s on 16 vCPUs (AMD EPYC).", "r²SCAN single point with band energies (20 atoms, 24 k-points, bands at 10 k-points): 8 s on 4 vCPUs (AMD EPYC).", "Together these used 11 vCPU-minutes."]}}